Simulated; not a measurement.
{"formula": "GeS2", "space_group": "I4_1/acd", "property": "point defect", "of": {"defect": "S vacancy", "site": ["S", "16d", 0, 0.25, 0.0137]}, "method": {"name": "r²SCAN+rVV10 supercell at one k-point, searched from several starting structures in PBEsol, corrected for its size, and set against HSE06's band edges", "program": "VASP 6.6.1, with our DFT code for the band edges and the permittivity, and pydefect 0.10.1 for the correction", "known_error": "Seven anion vacancies' levels were 0.6 eV from measured ones on average; formation energies were 0.5 eV off for Schottky and Frenkel pairs, nearly all in halides, and a like calculation of neutral oxygen vacancies was 0.8 eV off."}, "notes": ["Charges from +2 to −2 were calculated, in a supercell of 48 atoms whose images lie 11.0 Å apart. There, at one mean-value k-point, away from Γ, VASP relaxed 16 defect structures with PBEsol, and then, with r²SCAN+rVV10, the best at each charge that the defect held. A relaxation stops, often at its first step in the second functional, once it is predicted to gain under 4 meV more in the first or 8 meV in the second, and that gain is counted. One that runs out of steps may have up to 50 meV left. The size correction (after Kumagai and Oba) uses a static permittivity of 6.4 to 6.8 by axis. Of three sites it is on the one that is lowest at a charge of +2, by 0.31 and 1.77 eV in PBEsol. Its other charges were started only there, and on another site its levels may differ.", "The remaining notes are on the crystal's structure and ground state.", "The gap in r²SCAN+rVV10 is typically 20 to 30% too narrow, by our tests."], "caution": "Some of these results are doubtful; see the notes after them.", "structure": {"origin_choice": 2, "cell": {"a": 11.046, "c": 18.837}, "sites": [["Ge", "32g", 0.0943, 0.1247, 0.3109], ["S", "16d", 0, 0.25, 0.0137], ["S", "16e", 0.2125, 0, 0.25], ["S", "32g", 0.0307, 0.0136, 0.8759]], "relaxed_in": "r²SCAN+rVV10", "starting_structure": "a calculated one from the Materials Project"}, "values": {"host_band_gap_eV": 3.36, "stable_charges": [2, 0, -1, -2], "further_charges_may_be_stable": true, "transition_levels": [{"charges": "+2/0", "above_valence_band_eV": 0.77, "below_conduction_band_eV": 2.59}, {"charges": "0/-1", "above_valence_band_eV": 2.43, "below_conduction_band_eV": 0.92}, {"charges": "-1/-2", "above_valence_band_eV": 3.04, "below_conduction_band_eV": 0.32}], "formation_energy_with_fermi_level_at_valence_band_top_eV": {"+2": -0.6, "+1": 0.72, "0": 0.93, "-1": 3.36, "-2": 6.4}, "formation_energy_with_fermi_level_in_mid_gap_eV": 0.93, "growth_for_these_energies": {"favours_the_defect": "most", "chemical_potentials_from_elements_at_0_K_eV": {"S": -0.6}, "in_equilibrium_with": ["elemental Ge"]}, "opposite_growth": {"chemical_potentials_from_elements_at_0_K_eV": {"S": 0.0}, "in_equilibrium_with": ["elemental S"], "adds_to_formation_energy_eV": 0.59}, "unpaired_electrons": {"+2": 0, "0": 0, "-1": 1, "-2": 0}, "capture_of_a_carrier": {"charge_before": -1, "captures": "hole", "zero_phonon_line_eV": 2.43, "relaxation_energy_eV": 0.47, "mean_phonon_energy_meV": 28, "huang_rhys_factor": 16.5, "classical_barrier_to_nonradiative_capture_eV": 2.06, "emission_peak_if_radiative_eV": 1.96, "emission_width_at_300_K_eV": 0.38}}, "ground_state": {"method": "r²SCAN+rVV10", "program": "our DFT code", "energy_above_hull_meV_per_atom": 0, "magnetic_order": "none"}, "notes_on_the_results": {"notes": ["Aligned by the mean electrostatic potential, HSE06's valence-band top lies 0.47 eV below r²SCAN+rVV10's, and its conduction-band bottom 0.31 eV above r²SCAN+rVV10's, whose gap is 2.58 eV with the supercell's settings. Unless it is said below, a deep level stays put while those edges move, so its depth changes by that edge's shift.", "The level (+2/0) takes more than one electron at once (negative U), and there the charge +1 lies 0.55 eV higher.", "At a charge of +2, one Ge atom nearby moves 1.5 Å away from the site, and then has 4 S at 2.17 to 2.62 Å, while one other Ge atom moves 1.4 Å away from the site. At a charge of 0, its 2 nearest Ge (at first 2.23 Å away) move about 0.3 Å inwards. At a charge of −1, with one unpaired electron and 75% of the atoms' spin on two Ge and three S, its 2 nearest Ge (at first 2.23 Å away) move about 0.35 Å inwards. At a charge of −2, its 2 nearest Ge (at first 2.23 Å away) move by 0.3 to 0.5 Å inwards.", "At a charge of −1 the defect can capture a hole from the valence-band top, which frees 2.43 eV. The atoms then move, by 4.9 amu^½ Å in mass-weighted distance, and give 0.47 eV to phonons, so the emission peaks at 1.96 eV. Of that relaxation, 0.08 eV is the correction for the cell's size, mostly for the ions' polarisation beyond it. The motion and its forces are only those within the cell. By the forces that set off that motion, the phonons' mean energy is 28 meV, and so the Huang–Rhys factor is 17. That makes the band 0.27 eV wide at half its height in the cold, and 0.38 eV at 300 K. The two states' parabolas cross 2.1 eV up, which is the classical barrier to capture without light. Any error in HSE06's gap passes into these energies. Stiff modes rule the phonons' mean energy, so the Huang–Rhys factor is a lower bound. In our tests in GaN, this method's emission peaks were 0.15 to 0.9 eV too low.", "A separate search, for the crystal's doping limits, found this defect lower, with a formation energy at the valence-band top of 6.02 eV at a charge of −2, though perhaps on another site. So a stable charge or a level may be missing or wrong here.", "With the Fermi level less than 0.30 eV above the valence-band top, or less than 0.16 eV below the conduction-band bottom, its energy is below zero, so it would form until it had pushed the Fermi level back.", "The size correction reaches 1.5 eV, so the energy at a charge of −2 is less sure. Only the nearest neighbours are listed, so longer bonds may be left out. HSE06 often makes so wide a gap too narrow, by a few tenths of an eV or, in the widest, by over 2 eV, so levels may lie further from one edge or both than is given, and one just inside the true gap may be missed. The edges' error also passes into the formation energies of charged states, and of those with a shallow or localised carrier.", "Another form of this crystal is 2 meV per atom lower, so this one may be unstable to a distortion that this supercell can't hold."]}, "run_times": {"this_property": ["Our DFT code, r²SCAN single point (48 atoms, 2×2×2 k-mesh): 22 s on 4 vCPUs (AMD EPYC).", "Our DFT code, r²SCAN single point (48 atoms, 32 k-points): 20 s on 16 vCPUs (AMD EPYC).", "Our DFT code, r²SCAN single point with band energies, 4 runs (48 atoms): from 15 s (16 k-points, bands at 4 k-points) to 40 s (2×2×2 k-mesh, bands at 31 k-points) on 16 vCPUs (AMD EPYC), summing to 99 s.", "Our DFT code, HSE06 single point with band energies (48 atoms, 9 k-points, bands at 2 k-points): 3.8 min on 32 vCPUs (AMD EPYC).", "Our DFT code, r²SCAN DFPT Γ-point phonons, permittivity and Born charges with their ground state (48 atoms, 16 k-points, further k-points of its own for the field's response): 4.5 min on 16 vCPUs (AMD EPYC).", "pydefect, finite-size charge corrections, 17 runs: 2 to 3 s each on 4 vCPUs, summing to 44 s.", "Its runs, timed or not, include those on the perfect crystal, and any on an element, but not those behind its hull of competing phases."]}}